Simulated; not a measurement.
{"formula": "Li2AsHS4", "space_group": "Pmn2_1", "property": "refractive index and optical absorption", "method": {"name": "r²SCAN by independent particles, moved to HSE06's gap, without excitons, local fields, phonons or spin–orbit coupling", "program": "dft", "known_error": "In our tests on 54 crystals with direct gaps over 1.2 eV, it missed the refractive index measured below the gap by 3% on average, while Abbe numbers were about a quarter too high, and absorption near the edge was often only half the measured."}, "notes": ["The onsets share the error of HSE06's gap. In our tests on 150 semiconductors to which it gave 1 to 4 eV, HSE06 missed the measured gap by 0.3 eV on average, and was up to about 1 eV too narrow in ionic ones.", "Coordinates of k are in the reciprocal axes of the conventional cell.", "The remaining notes are on the crystal's structure and ground state.", "The gap in r²SCAN is typically 20 to 30% too narrow, by our tests."], "structure": {"cell": {"a": 8.358, "b": 6.437, "c": 6.272}, "sites": [["Li", "4b", 0.2386, 0.1907, 0], ["As", "2a", 0, 0.6778, 0.0296], ["H", "2a", 0, 0.4862, 0.6253], ["S", "2a", 0, 0.3608, 0.1256], ["S", "2a", 0, 0.6935, 0.6568], ["S", "4b", 0.2199, 0.8266, 0.1134]], "relaxed_in": "r²SCAN", "starting_structure": "a calculated one from the Alexandria database"}, "values": {"refractive_index_at_long_wavelengths": 2.06, "electronic_permittivity": 4.25, "refractive_index_at_589_nm": 2.15, "refractive_index_at_589_nm_by_polarisation": {"along a": 2.15, "along b": 2.16, "along c": 2.15}, "birefringence_at_long_wavelengths": 0.023, "birefringence_at_589_nm": 0.013, "abbe_number": 14, "onset_of_direct_absorption_at_1_per_μm_eV": 3.29, "onset_above_band_gap_eV": 0.47, "onset_of_direct_absorption_at_10_per_μm_eV": 3.74, "direct_absorption_at_589_nm_per_μm": 0, "efficiency_of_an_ideal_solar_cell_0.5_μm_thick_by_direct_absorption_percent": 2.1}, "ground_state": {"method": "r²SCAN", "program": "dft", "energy_above_hull_meV_per_atom": 52, "magnetic_order": "none"}, "notes_on_the_results": {"notes": ["Every transition is moved up by 0.79 eV, which makes the least direct gap 3.06 eV, as in HSE06. The band gap in HSE06 is 2.82 eV, and without phonons nothing is absorbed between the two.", "The transition across r²SCAN's least direct gap, at a point near k = (0, 0, 0.33), is weak: its Kane energy 2|p|²/m is 0.02 eV, as a mean over polarisations (0.05 along a, 0.00 along b and 0.00 along c). The first transition at that point whose mean Kane energy is 1 eV or more lies 1.42 eV higher.", "The polarisations' onsets lie close together: their spread, from where one reaches 1 per μm to where all do, is 0.07 eV.", "Up to 10 eV, the mean ε₂, smoothed by 0.1 eV, has peaks of 2.9 at 4.4 eV, 6.6 at 7.2 eV and 7.0 at 8.9 eV.", "Sunlight (AM1.5G) offers 2.9 mA/cm² above the band gap of 2.82 eV, of which a film 500 nm thick on a mirror, with no reflection at its front, absorbs 0.9 by direct transitions. With only the radiative loss of a perfect absorber with that gap, a film's efficiency would be 2.1%."]}, "run_times": {"this_property": ["HSE06 single point with band energies (16 atoms, 36 k-points, bands at 9 k-points): 18 s on 16 vCPUs (Intel Xeon).", "r²SCAN single point with independent-particle optics (16 atoms, 72 k-points, 36-point k-mesh for the optics, 111 bands, k·p interpolation between the k-points): 82 s on 4 vCPUs (Intel Xeon).", "r²SCAN single point with independent-particle optics (16 atoms, 72 k-points, 1 k-point for the optics, 27 empty bands): 37 s on 4 vCPUs (Intel Xeon).", "Together these used 13 vCPU-minutes."]}}